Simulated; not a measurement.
{"material": "amorphous N₅₄Si₄₆ at 2.365 g/cm³", "family": "covalent amorphous films", "design": {"base": "Si", "second": "N", "second_percent": 54, "third": null, "third_percent": 0, "fourth": null, "fourth_percent": 0, "packing": 79}, "nominal_atomic_percent": {"N": 54.0, "Si": 46.0}, "method": "One cell of this glass, which learned potentials quenched from the melt and DFT then relaxed. One cell's values scatter about the glass's. Springs hindered gas molecules from forming while it was hot, and where there is Si they also hinder any O from bonding to C or H. The density is an input. So fast a quench leaves far more dangling bonds than a real film has, and the composition may really crystallise or unmix. VASP then calculated the cells in r²SCAN+rVV10 at one k-point, without spin. A cell counts as relaxed if no force is over 0.15 eV/Å. A learned potential proposes how the ions follow a strain or a field, and directions in which it slides are pinned. That can leave one cell's modulus a fifth too high. The moduli are Voigt's averages, an upper bound. Neighbours are counted within 0.4 Å of the sum of their covalent radii but not across four-membered rings, and their means are over the atoms other than hydrogen. The mean bond length averages each kind of bond's median, and leaves out bonds to hydrogen. The formation energy is from the elements' crystals and molecules, whose runs had their own cutoff and k-meshes, with no correction. The electrons' responses are plain r²SCAN's. The spectrum is of independent electrons on a finer mesh, with the empty bands raised by HSE06's shift. The index is at 633 nm, from ε∞ in a finite field, with that spectrum's dispersion. A defect's absorption can pull a cell's index below √ε∞.", "check_against_measurements": {"summary": "Against measurements on deposited films, at their measured densities, this method's mean error, and its root-mean-square error in a change, were: Young's modulus 15% high and 31% (9 cases, and 4 with no value); index 31% high and 76% (10 cases, and 7 with no value); dielectric constant κ 4% low and 23% (13 cases, and 1 with no value). Over amorphous materials of all sorts, they were 1% high and 2% for 50 bond lengths, and 1% high and 13% for 53 coordination numbers. The index did no better than predicting no change. No formation energy or thermal conductivity was compared.", "properties": {"Young's modulus": {"bar": "missed, with an error in a change of 31%, against a bar of 22% and 143% for predicting no change", "least_change_taken_as_resolved": "37%"}, "dielectric constant κ": {"bar": "missed, with an error in a change of 23%, against a bar of 15% and 40% for predicting no change", "least_change_taken_as_resolved": "27%"}, "mean bond length": {"bar": "missed, with an error in a change of 2.7% among films, against a bar of 2% and 22% for predicting no change", "least_change_taken_as_resolved": "4%"}, "mean coordination number": {"bar": "missed, with an error in a change of 13% (15% among films), against a bar of 10% and 69% for predicting no change", "least_change_taken_as_resolved": "17%"}}, "failed": {"refractive index": "an error in a change of 76%, against a bar of 3.5% and 18% for predicting no change"}}, "atoms_in_the_cell": {"N": 54, "Si": 46}, "density_g_per_cm3": 2.365, "youngs_modulus_gpa": 157.698, "mean_coordination": 3.32, "mean_bond_length_angstrom": 1.791, "formation_energy_ev_per_atom": -0.819, "pressure_gpa": -9.02, "bulk_modulus_gpa": 82.371, "shear_modulus_gpa": 66.769, "failures": [], "structure_from_the_learned_potential": {"cubic_cell_side_angstrom": 11.288, "positions_angstrom": {"N": [[8.614, 1.671, 8.265], [0.031, 3.034, 8.353], [8.643, 8.028, 6.36], [3.223, 10.138, 0.748], [6.615, 5.899, 9.823], [7.977, 10.797, 7.305], [1.507, 9.838, 8.347], [2.432, 1.232, 8.442], [9.074, 1.649, 5.275], [0.567, 8.954, 5.538], [7.159, 0.266, 3.179], [2.217, 0.852, 1.797], [0.323, 1.418, 3.743], [2.33, 7.946, 10.653], [0.649, 10.406, 11.085], [7.85, 5.236, 2.895], [8.092, 8.05, 10.458], [11.277, 6.731, 7.137], [5.158, 8.707, 10.357], [0.167, 0.556, 6.651], [8.995, 6.013, 0.379], [10.796, 5.389, 2.72], [4.182, 7.648, 1.769], [2.37, 3.44, 10.113], [9.214, 3.427, 1.306], [2.584, 10.73, 6.183], [9.911, 7.976, 3.823], [10.139, 10.726, 4.266], [6.545, 4.215, 0.639], [4.728, 4.788, 2.651], [2.114, 3.725, 3.253], [6.376, 0.056, 9.564], [5.204, 0.915, 0.957], [10.398, 1.798, 10.521], [10.305, 0.668, 1.389], [6.709, 1.718, 5.734], [3.979, 8.398, 4.8], [6.833, 2.671, 2.948], [4.082, 5.647, 11.089], [7.441, 1.643, 0.272], [8.612, 3.84, 9.947], [2.081, 5.716, 1.287], [0.623, 9.93, 2.624], [0.58, 3.111, 1.46], [0.921, 5.653, 9.712], [5.067, 2.816, 10.046], [5.106, 10.938, 4.971], [9.298, 10.634, 9.98], [10.92, 8.201, 9.661], [6.586, 8.627, 8.309], [4.407, 10.181, 7.758], [4.206, 2.558, 4.597], [9.376, 5.673, 5.294], [9.386, 6.111, 8.582]], "Si": [[6.448, 4.295, 2.37], [2.274, 6.172, 10.861], [0.899, 1.623, 7.798], [1.031, 4.64, 2.154], [9.286, 5.056, 1.844], [5.557, 9.835, 8.993], [8.104, 1.131, 6.662], [7.734, 5.815, 4.548], [10.625, 0.897, 5.086], [11.015, 9.264, 4.05], [1.084, 3.995, 9.377], [4.582, 8.658, 3.152], [7.942, 3.267, 0.173], [8.52, 7.65, 0.821], [10.919, 0.074, 2.847], [8.404, 5.589, 9.963], [8.104, 9.083, 7.576], [3.235, 6.73, 5.252], [6.517, 7.671, 9.783], [9.652, 2.65, 9.213], [1.453, 2.183, 2.661], [1.075, 9.114, 9.938], [6.434, 10.139, 3.922], [3.701, 3.967, 3.858], [10.607, 6.374, 4.175], [9.298, 8.925, 9.523], [1.602, 10.506, 1.32], [7.613, 1.704, 4.217], [1.036, 10.163, 6.628], [4.058, 9.92, 5.89], [3.847, 5.887, 1.54], [11.04, 6.681, 8.847], [2.866, 10.884, 7.923], [8.282, 8.135, 4.619], [3.805, 8.612, 0.173], [5.157, 1.378, 5.147], [10.466, 2.357, 0.9], [5.481, 4.684, 10.611], [10.464, 0.098, 11.005], [3.549, 0.612, 0.67], [9.539, 6.57, 6.821], [5.956, 1.375, 10.685], [6.633, 1.296, 1.847], [0.954, 7.209, 5.757], [8.07, 0.141, 8.971], [3.391, 2.141, 9.984]]}}, "structure_relaxed_by_dft": {"cubic_cell_side_angstrom": 11.288, "positions_angstrom": {"N": [[8.609, 1.663, 8.257], [0.019, 3.016, 8.354], [8.643, 8.017, 6.338], [3.214, 10.139, 0.695], [6.617, 5.9, 9.822], [7.987, 10.792, 7.302], [1.501, 9.831, 8.338], [2.456, 1.222, 8.454], [9.078, 1.639, 5.268], [0.572, 8.917, 5.516], [7.15, 0.283, 3.182], [2.222, 0.863, 1.761], [0.343, 1.403, 3.73], [2.321, 7.945, 10.653], [0.644, 10.404, 11.065], [7.846, 5.268, 2.851], [8.095, 8.07, 10.45], [0.0, 6.724, 7.112], [5.158, 8.688, 10.348], [0.176, 0.538, 6.644], [9.018, 6.003, 0.337], [10.778, 5.388, 2.715], [4.171, 7.66, 1.754], [2.36, 3.423, 10.094], [9.208, 3.433, 1.293], [2.583, 10.707, 6.183], [9.899, 7.968, 3.792], [10.16, 10.716, 4.255], [6.534, 4.22, 0.625], [4.724, 4.808, 2.648], [2.114, 3.741, 3.263], [6.383, 0.042, 9.566], [5.2, 0.908, 0.955], [10.372, 1.805, 10.521], [10.331, 0.668, 1.375], [6.705, 1.711, 5.733], [3.981, 8.39, 4.826], [6.834, 2.692, 2.934], [4.068, 5.639, 11.078], [7.423, 1.65, 0.267], [8.603, 3.838, 9.933], [2.077, 5.715, 1.288], [0.63, 9.919, 2.601], [0.575, 3.117, 1.463], [0.919, 5.651, 9.712], [5.046, 2.792, 10.031], [5.099, 10.973, 4.997], [9.316, 10.636, 9.952], [10.918, 8.195, 9.649], [6.604, 8.635, 8.313], [4.413, 10.177, 7.763], [4.193, 2.658, 4.677], [9.371, 5.675, 5.291], [9.393, 6.11, 8.568]], "Si": [[6.433, 4.328, 2.374], [2.267, 6.17, 10.869], [0.894, 1.599, 7.806], [1.027, 4.646, 2.176], [9.268, 5.063, 1.844], [5.56, 9.825, 8.988], [8.094, 1.133, 6.645], [7.639, 5.743, 4.584], [10.627, 0.888, 5.075], [11.01, 9.237, 4.034], [1.076, 3.994, 9.363], [4.57, 8.657, 3.184], [7.929, 3.272, 0.17], [8.628, 7.646, 0.773], [10.936, 0.063, 2.836], [8.406, 5.582, 9.943], [8.097, 9.071, 7.536], [3.404, 6.674, 5.654], [6.525, 7.666, 9.772], [9.638, 2.65, 9.203], [1.474, 2.21, 2.665], [1.079, 9.109, 9.923], [6.439, 10.157, 3.978], [3.65, 4.168, 4.036], [10.573, 6.373, 4.169], [9.304, 8.923, 9.499], [1.595, 10.497, 1.293], [7.59, 1.724, 4.214], [1.036, 10.129, 6.605], [4.055, 9.899, 5.857], [3.851, 5.879, 1.55], [11.047, 6.676, 8.815], [2.874, 10.867, 7.909], [8.238, 8.085, 4.569], [3.804, 8.594, 0.173], [5.107, 1.435, 5.199], [10.461, 2.367, 0.903], [5.475, 4.687, 10.601], [10.471, 0.106, 10.992], [3.56, 0.589, 0.672], [9.545, 6.557, 6.786], [5.949, 1.362, 10.672], [6.628, 1.305, 1.856], [0.981, 7.15, 5.705], [8.069, 0.137, 8.964], [3.369, 2.124, 9.93]]}}, "run_times": ["melt and quenches on learned NEPs in LAMMPS, and an anneal on PET-MAD-S 1.6, 6 runs (100 atoms): 2,339 to 4,100 s each on 4 vCPUs (AMD EPYC, Intel Xeon).", "r²SCAN+rVV10 relaxation in VASP, 3 runs (100 atoms): 665 to 1,430 s each on 16 vCPUs (Intel Xeon).", "r²SCAN response to a field in VASP, with no result: 64 s on 16 vCPUs (Intel Xeon).", "r²SCAN+rVV10 elastic constants in VASP, 3 runs (100 atoms): 722 to 1,560 s each on 16 vCPUs (Intel Xeon).", "HSE06 levels in VASP, 2 runs (100 atoms): 90 to 186 s each on 16 vCPUs (AMD EPYC, Intel Xeon).", "r²SCAN optical spectrum in VASP, 2 runs (100 atoms): 676 to 857 s each on 16 vCPUs (AMD EPYC).", "r²SCAN response to a field in VASP (100 atoms): 1,445 s on 16 vCPUs (AMD EPYC).", "r²SCAN response to a field in VASP (again, by damped steps, as the Born charges had missed their sum rule) (100 atoms): 2,786 s on 16 vCPUs (AMD EPYC).", "r²SCAN+rVV10 force constants in VASP (100 atoms): 504 s on 16 vCPUs (AMD EPYC)."]}